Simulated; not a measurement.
{"formula": "La6Sn3O2", "space_group": "I4/mmm", "property": "surface energy and work function", "of": {"face": "(1 0 1)", "termination": "La, with O at 0.11 Å beneath it as cut"}, "method": {"name": "r²SCAN on a slab", "program": "dft", "known_error": "In our r²SCAN tests, work functions were 0.2 eV too low on average and up to 0.7 (37 faces of 16 crystals), and five elements' mean surface energies within 21% of measurement; compounds' are untested."}, "notes": ["The surface stress is rough: in our test on one face of a metal, it went from 0.8 to 1.9 N/m with the mesh and the thickness.", "The cut breaks 12.0 La–Sn (3.28 to 3.52 Å), 9.0 La–La (3.48 to 3.89 Å) and 3.0 La–O (2.53 Å) bonds per nm², for the two new faces together.", "The slab is bare and stoichiometric. A learned potential (PET-OMat) chose its cut and starting positions, from which r²SCAN relaxed it. A reconstruction may have been missed, and no other thickness was tried.", "The values leave out spin–orbit coupling."], "values": {"surface_energy_J_per_m2": 0.82, "work_function_eV": 2.18, "tensile_surface_stress_averaged_over_directions_N_per_m": 1.2, "outer_atoms_move_out_from_slab_middle_A": {"La": -0.06}}, "structure": {"cell": {"a": 4.927, "c": 26.526}, "sites": [["La", "4e", 0, 0, 0.3046], ["La", "8g", 0, 0.5, 0.0818], ["Sn", "2a", 0, 0, 0], ["Sn", "4e", 0, 0, 0.1764], ["O", "4e", 0, 0, 0.3963]], "relaxed_in": "r²SCAN", "starting_structure": "a calculated one from the Alexandria database", "slab": {"atoms": 33, "thickness_A": 14.5, "surface_cell": {"a": 4.93, "b": 13.71, "gamma": 100.3}}}, "ground_state": {"method": "r²SCAN", "program": "dft", "energy_above_hull_meV_per_atom": 28, "magnetic_order": "none"}, "run_times": {"this_property": ["The learned potential PET-OMat, first guess at the structure, which DFT may not use (11 atoms): 8 s on 4 vCPUs (AMD EPYC).", "The learned potential PET-OMat, screening and relaxations of candidate slabs, 3 runs (at most 112 atoms): from 81 s (1 face) to 3.5 min (13 faces) on 16 vCPUs (AMD EPYC), summing to 6.3 min.", "r²SCAN relaxation in a fixed cell, 3 runs (cell with vacuum): from 10 s (11 atoms, 64 k-points, 4 steps) to 2.0 min (33 atoms, 24 k-points, 7 steps) on 16 vCPUs (AMD EPYC), summing to 3.9 min.", "r²SCAN single point (11 atoms, 121 k-points, cell with vacuum): 30 s on 4 vCPUs (AMD EPYC).", "r²SCAN single point, 5 runs: from 24 s (11 atoms, 605 k-points) to 93 s (33 atoms, 44 k-points, cell with vacuum) on 16 vCPUs, summing to 5.2 min.", "Together these used 4.1 vCPU-hours.", "These runs were for 3 cuts of its faces together."]}}